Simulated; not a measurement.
{"material": "amorphous Si₅₁Al₃₉Zr₁₀ oxynitride with 39% N", "nominal_atomic_percent": {"Al": 15.54, "N": 23.46, "O": 36.7, "Si": 20.32, "Zr": 3.98}, "how_its_cells_were_made": "The learned potential PET-MAD-S 1.6 cooled 6 melts of about 100 atoms (starting temperature 3900 to 4200 K) at 86 to 92 K/ps, with its pressure corrected to DFT's, to 45% of their starting temperature, and then to 300 K in a few ps. VASP, in r²SCAN+rVV10 without spin, then relaxed each glass's atoms and volume at 0 K. Springs kept the hot anions from pairing. So fast a quench leaves more disorder than a real glass has, and the composition may really crystallise or unmix.", "cell": "Number 3 of 6. One cell's values scatter about the glass's.", "atoms_in_the_cell": {"Al": 16, "N": 24, "O": 38, "Si": 21, "Zr": 4}, "structure": {"method": "A learned potential's quench, last relaxed in r²SCAN+rVV10 by our DFT code.", "cubic_cell_side_angstrom": 10.642, "positions_angstrom": {"Al": [[8.86, 2.58, 8.96], [5.37, 6.65, 3.85], [4.04, 8.53, 1.87], [1.93, 8.77, 7.79], [4.47, 9.37, 8.56], [0.83, 8.48, 2.04], [10.43, 4.78, 1.61], [5.81, 2.01, 2.96], [9.53, 7.77, 10.4], [7.14, 0.35, 7.92], [6.51, 5.25, 6.55], [4.0, 4.83, 8.1], [7.43, 5.5, 9.65], [8.98, 2.92, 2.91], [2.42, 4.13, 0.2], [10.43, 0.78, 6.97]], "N": [[8.85, 4.37, 9.35], [2.46, 7.75, 2.2], [7.25, 3.04, 2.16], [2.84, 8.83, 9.34], [3.94, 1.55, 6.58], [10.1, 2.96, 1.52], [6.83, 1.73, 6.74], [7.55, 9.23, 4.72], [7.66, 7.44, 9.99], [10.08, 7.42, 1.52], [6.26, 9.21, 8.1], [3.45, 5.32, 1.06], [6.72, 0.35, 2.99], [6.21, 4.99, 0.26], [8.55, 7.93, 7.06], [5.29, 4.03, 7.09], [8.64, 1.9, 4.39], [7.92, 4.36, 5.69], [8.73, 6.82, 4.22], [5.15, 7.54, 0.76], [0.54, 4.73, 7.73], [6.47, 9.94, 0.34], [3.68, 10.14, 1.04], [9.91, 4.42, 3.6]], "O": [[6.38, 6.81, 5.48], [5.5, 1.64, 0.86], [6.82, 6.2, 8.02], [5.97, 2.75, 4.73], [8.5, 5.48, 1.67], [2.24, 3.49, 3.74], [1.27, 5.33, 2.61], [10.63, 0.46, 5.23], [0.6, 3.29, 5.43], [1.24, 7.38, 7.09], [7.54, 8.03, 1.98], [4.08, 1.84, 3.08], [0.27, 9.49, 3.43], [9.57, 2.45, 7.26], [2.02, 0.74, 9.91], [3.77, 6.03, 3.72], [3.43, 9.6, 7.04], [10.12, 1.63, 9.7], [5.21, 8.45, 3.36], [0.72, 4.71, 10.56], [10.32, 6.7, 9.32], [8.84, 10.58, 7.34], [5.12, 10.31, 5.1], [4.61, 0.45, 9.28], [1.03, 5.72, 5.15], [0.45, 9.75, 7.45], [7.55, 1.42, 9.36], [3.11, 3.6, 9.22], [9.23, 0.39, 1.76], [2.25, 2.64, 1.17], [0.99, 9.72, 0.76], [4.4, 6.03, 9.25], [1.46, 1.1, 2.97], [9.53, 9.2, 9.4], [2.51, 10.36, 4.86], [2.99, 5.43, 6.88], [6.37, 5.52, 3.0], [1.23, 1.87, 7.47]], "Si": [[9.56, 9.16, 7.81], [5.33, 2.51, 6.34], [7.23, 7.83, 8.29], [2.62, 2.3, 2.75], [1.48, 5.86, 6.72], [3.76, 0.04, 5.82], [6.94, 4.66, 1.75], [8.72, 7.01, 2.42], [10.39, 5.11, 9.22], [1.11, 0.03, 4.16], [0.36, 3.23, 6.97], [2.4, 9.87, 10.58], [6.66, 8.26, 0.57], [6.12, 9.75, 3.96], [4.77, 5.98, 0.19], [0.94, 4.39, 4.19], [2.77, 6.11, 2.43], [5.0, 0.2, 0.29], [7.84, 7.77, 5.43], [7.59, 2.6, 5.46], [8.89, 5.19, 4.64]], "Zr": [[0.34, 1.35, 0.76], [8.79, 0.0, 3.75], [7.53, 1.06, 0.81], [3.04, 1.74, 8.51]]}}, "density": {"method": "The volume that VASP's r²SCAN+rVV10 gave after the learned potential's quench.", "known_error": "It was 4% from the measured density (root mean square) in 45 oxide glasses and dense films.", "g_per_cm3": 3.21}, "thermal_conductivity": {"method": "Calculated by the harmonic theory of Allen and Feldman, in r²SCAN+rVV10 without spin, by our plane-wave PAW DFT code. That relaxed the cell's atoms again at its volume, to 0.003 eV/Å, and found its force constants by perturbation theory, at 500 eV and Γ. They were interpolated to 4×4×4 wavevectors, with the long-ranged forces of the Born charges. A mode's diffusivity sums its couplings to the others by the heat flux, and we gave that sum's delta function a Gaussian's standard deviation of 1.5 meV, which is four spacings of the lower half of the modes. The modes have Bose–Einstein statistics, and the structure is frozen at every temperature. Anharmonicity, the long free paths of sound waves, any electrons' heat and a film's interfaces are left out.", "known_error": "It usually reads low, and it failed its check on films. For about 55 bulk oxide glasses at room temperature, it gave a median 0.8 of the measured value, and 0.65 to 1.1 for eight in ten. About a quarter of those were measured as diffusivities, which we multiplied by our own heat capacities. For 19 oxide and nitride films the median was 0.8 too, but that range was 0.5 to 1.6, and it predicted the changes between one laboratory's films no better than assuming none. In–Zn and In–Ga–Zn oxides read 0.45 to 0.75, and no oxide of Hf or Zr could be checked. Other temperatures are nearly unchecked, and the cold values can be much lower still, as Si₃N₄'s was at 100 K.", "at_300_k_w_per_m_k": 1.11, "along_x_y_and_z_at_300_k_w_per_m_k": [1.14, 1.05, 1.14], "by_temperature_w_per_m_k": {"100 K": 0.452, "150 K": 0.695, "200 K": 0.877, "250 K": 1.01, "300 K": 1.11, "400 K": 1.24, "500 K": 1.32, "600 K": 1.37}}, "dielectric_response": {"method": "Perturbation theory in r²SCAN+rVV10 by our DFT code, on a shifted 2×2×2 mesh, with the ions' part from the harmonic modes at Γ. One soft mode can dominate that part in a cell.", "known_error": "These weren't themselves checked against measurements. In 356 oxide cells both constants were a median 2% above those of a method in VASP, whose static constant erred by about 25% against measured oxides. That one was 1.6 to 1.8 times too high for five of nine films with much La or Zr, and only 0.4 to 0.6 of the four highest measured constants, those of Nb₂O₅, SrTa₂O₆, LaLuO₃ and a bismuth borate.", "electronic_dielectric_constant": 3.42, "static_dielectric_constant": 9.0, "mean_born_charges_e": {"Al": 2.79, "N": -2.29, "O": -1.98, "Si": 3.23, "Zr": 4.44}}, "run_times": ["r²SCAN+rVV10 relaxation, perturbation theory with a field and Allen–Feldman sums in our DFT code (103 atoms): 410 s on 16 vCPUs (AMD EPYC)."]}